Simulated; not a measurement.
{"formula": "Cs2Li2NpS4", "space_group": "C2/m", "property": "magnetic ordering temperature, exchange couplings and magnons", "method": {"name": "r²SCAN linear response, with a classical Monte Carlo", "program": "The DFT code and UppASD 6.0.2", "known_error": "Our tests had too few crystals with such spins to give its error."}, "notes": ["These values belong to the calculated collinear order, which may well not be the real one, and another order would have others.", "The spins are turned slightly, with all the electrons free to relax, and the energy is mapped on E = −Σ J e·e over pairs of unit vectors, so a positive J favours parallel spins.", "The response is on a k-mesh of 48 points, with 192 empty bands and a smearing of 0.05 eV.", "The Curie–Weiss temperature is much rougher than an ordering temperature, and can have the wrong sign where couplings compete.", "With the same couplings, quantum spins S would have mean-field and Curie–Weiss temperatures (S + 1)/S times as large as these classical ones.", "The remaining notes are on the crystal's structure and ground state.", "A partly filled 5f shell has several states in r²SCAN, and a calculation can end in one that is up to 0.1 eV per atom above the lowest, with another gap and another ranking of the magnetic orders.", "The ground state's moments on neptunium are the spins alone, without the orbital moments that spin–orbit coupling brings. The real moments on neptunium, and their order, may be quite different, or they may vanish.", "r²SCAN puts the filled 5f levels of neptunium too high and the empty ones too low, so the real gap may be much wider than r²SCAN's.", "With spin–orbit coupling a gap in r²SCAN+rVV10 is usually too narrow, so it needn't be nearer the real one than the gap without.", "r²SCAN+rVV10 can choose the wrong magnetic order, or give one to a crystal that really has none."], "caution": "Some of these results are doubtful; see the notes after them.", "structure": {"cell": {"a": 14.979, "b": 4.136, "c": 7.902, "beta": 108.66}, "sites": [["Cs", "4i", 0.1403, 0, 0.5621], ["Li", "4i", 0.3191, 0, 0.0151], ["Np", "2a", 0, 0, 0], ["S", "4i", 0.1885, 0, 0.1453], ["S", "4i", 0.4817, 0, 0.2159]], "relaxed_in": "r²SCAN+rVV10", "starting_structure": "a calculated one from the Alexandria database"}, "values": {"neel_temperature_K": null}, "ground_state": {"method": "r²SCAN+rVV10", "program": "dft", "energy_above_hull_meV_per_atom": 0, "magnetic_order": "antiferromagnetic"}, "notes_on_the_results": {"notes": ["Because of the f moments of Np, none of the figures below is given as a value.", "In this calculation it is an insulator. Its spins are Np 2.99 μB, with what they induce around them. Spin–orbit coupling is left out, and the functional describes the f moments of Np badly, so what follows may be far from the truth.", "The chief couplings in meV, each with the first atom's number of such neighbours and how their spins lie: Np–Np +3.42 (2 at 4.14 Å, opposed), +0.02 (4 at 7.77 Å, half opposed), −0.02 (2 at 7.90 Å, opposed), −0.16 (2 at 8.27 Å, parallel).", "All of one atom's couplings add up to: Np −7.02 meV. In such a sum each counts as positive where it favours this order. The model fades them out between 7 and 14 Å, and each sum is of the faded ones, though the chief couplings are given whole. In the model, parallel spins lie 6.9 meV per spin below this order, with the structure held.", "Cooled in UppASD, the model ends in another collinear order, 6.9 meV per spin below this order. In that state the Np–Np pairs at 4.14 Å that are opposed in this order have a mean cosine of +1.00, and the Np–Np pairs at 7.77 Å that are opposed in this order have a mean cosine of +1.00.", "In a classical Monte Carlo (UppASD) the cooled state orders at 3.9 K, against 26 K in mean field. That state isn't the collinear order that was calculated. Couplings from small turns may not hold so far from the calculated order, so they suggest only that turning some spins would lower it. Its couplings of over a twentieth of the strongest join the spins only into chains. The Monte Carlo's figure then rests on what little holds the order together, and on the shape of the sample that was simulated, so it isn't given as a value. Whether and where the real crystal orders would also depend on quantum fluctuations and on the anisotropy, which is left out. The Curie–Weiss temperature is +26 K for these classical spins.", "In our tests this response put near neighbours' couplings up to about 4 meV too far in favour of the order that it started from. With couplings as weak as these, that can decide whether the order is stable, and raise its temperature and its magnons' energies and speeds."]}, "run_times": {"this_property": ["r²SCAN single point (18 atoms, 36 k-points, spin-polarised, light settings): 68 s on 16 vCPUs (Intel Xeon).", "r²SCAN single point with exchange couplings (18 atoms, 48 k-points, spin-polarised): 5.4 min on 32 vCPUs (Intel Xeon).", "UppASD, classical Heisenberg Monte Carlo temperature scan with the model's ground state (2 spins and 48 couplings per cell, supercells of some thousands of spins): 24 s on 16 vCPUs (AMD EPYC).", "Together these used 3.3 vCPU-hours."]}}